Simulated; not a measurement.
{"formula": "RbK3(SeO3)2", "space_group": "P-3", "property": "effective masses", "method": {"name": "r²SCAN without spin–orbit coupling or phonons, as the bare bands' conductivity masses, averaged over each edge's carriers at 300 K", "program": "The DFT code and BoltzTraP2 26.3.1", "known_error": "We have no test on bands as narrow as its holes', whose masses depend strongly on the functional, and whose real carriers often hop as small polarons, while in our tests the electrons' masses of 12 semiconductors were 8% off HSE06's."}, "notes": ["A carrier's mass is the harmonic mean over directions.", "The distance to the next band is the least at one k-point, among the states within 0.1 eV of the edge.", "A density-of-states mass gives the effective density of states at 300 K, and can lie under the conductivity mass where a band isn't parabolic.", "Coordinates of k are in the reciprocal axes of the conventional cell.", "The remaining notes are on the crystal's structure and ground state.", "The gap in r²SCAN is typically 20 to 30% too narrow, by our tests."], "values": {"electron_mass_mₑ": 1.5, "electron_masses_by_direction_mₑ": {"in the ab plane": 1.4, "along c": 1.6}, "electron_density_of_states_mass_mₑ": 2.2, "effective_density_of_conduction_states_at_300_K_per_cm3": 8.2e+19, "conduction_bottom_at": "near k = (0.66, −0.33, 0.15)", "distance_to_the_next_conduction_band_eV": 0.53, "hole_mass_mₑ": 5.0, "hole_masses_by_direction_mₑ": {"in the ab plane": 5.6, "along c": 4.1}, "hole_density_of_states_mass_mₑ": 4.1, "effective_density_of_valence_states_at_300_K_per_cm3": 2.1e+20, "valence_top_at": "A", "distance_to_the_next_valence_band_eV": 0.2}, "structure": {"cell": {"a": 6.193, "c": 7.2}, "sites": [["Rb", "1a", 0, 0, 0], ["K", "1b", 0, 0, 0.5], ["K", "2d", "1/3", "2/3", 0.3639], ["Se", "2d", "1/3", "2/3", 0.8223], ["O", "6g", 0.1292, 0.3915, 0.7212]], "relaxed_in": "r²SCAN", "starting_structure": "a calculated one, made by putting other elements into a structure from the Materials Project or the Crystallography Open Database and relaxing it with the learned potential PET-OMat"}, "ground_state": {"method": "r²SCAN", "program": "dft", "energy_above_hull_meV_per_atom": 11, "magnetic_order": "none"}, "run_times": {"this_property": ["r²SCAN single point with band energies, 3 runs (12 atoms, 4×4×4 k-mesh): from 7 s (bands at 1 k-point) to 11 s (bands at 52 k-points) on 4 vCPUs (AMD EPYC), summing to 26 s.", "r²SCAN single point with band energies, 3 runs (12 atoms, 4×4×4 k-mesh): from 10 s (bands at 288 k-points) to 12 s (bands at 320 k-points) on 16 vCPUs (AMD EPYC), summing to 32 s.", "BoltzTraP2, band interpolation and Boltzmann transport (12 atoms, 5 bands, 317 irreducible k-points): 6 s on 4 vCPUs (Intel Xeon).", "Together these used 11 vCPU-minutes."]}}